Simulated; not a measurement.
{"formula": "Sr3In2Si2", "space_group": "Immm", "property": "orbital make-up of the electronic states", "method": {"name": "r²SCAN, with Löwdin's projections of the states", "program": "our DFT code", "known_error": "In our tests on 61 crystals, our DFT code and VASP agreed within 0.05 eV on a centre and 1 point on a share nine times in ten, but another choice of orbitals often changes a share by 10 to 60% of itself, and typically moves a centre by 0.1 eV, or by 0.3 for an early metal's d and 0.7 for a metal's p."}, "notes": ["Our DFT code projects the states on free atoms' orbitals, made orthogonal by Löwdin's method, and our own script averages over energy, so counts and shares are approximate.", "A shell's centre is the mean energy of the middle 80% of its filled states, over all its element's atoms, and its marks are the means around their 10% and 90% points. Its count includes its share of the bonds, so a formally empty shell has one too.", "Energies are from the Fermi level, and states are counted down to −17 eV. A shell may have gaps between its marks, so its centre is a mean and needn't be a level. Weight in a distant band can pull a mark far out, and the centre too.", "Densities of states are of both spins, and are converged to about 5%, except beside narrow peaks and in dips. Those at the Fermi level are averaged over about 0.1 eV, so beside a steep edge they take in its tail.", "The rest of the states lies in shells that aren't named, such as most elements' outer s, or in no orbital, as between the atoms. Most metals' empty p shells aren't projected on, so their neighbours' counts and shares take in part of that weight.", "The empty d shell of Sr is projected on for the shares, and not for the counts.", "The d shell of Sr is wide enough to take in part of the neighbours' states, so its weight at the Fermi level can be too high.", "These states are calculated without spin–orbit coupling, which would split In 5p."], "values": {"filled_shells": {"In 5s": {"electrons_per_atom": 1.2, "centre_eV": -6.16, "lower_mark_eV": -8.7, "upper_mark_eV": -3.0}, "In 5p": {"electrons_per_atom": 2.6, "centre_eV": -2.58, "lower_mark_eV": -7.2, "upper_mark_eV": -0.6}, "Si 3p": {"electrons_per_atom": 3.7, "centre_eV": -1.91, "lower_mark_eV": -4.4, "upper_mark_eV": -0.8}}, "states_at_the_fermi_level_per_eV_per_atom": 0.26, "mean_states_per_eV_per_atom_in_ranges_from_the_fermi_level": {"−1.5 to 0 eV": 0.54, "−0.3 to 0 eV": 0.31, "0 to 0.3 eV": 0.25, "0 to 1.5 eV": 0.46}, "shares_at_the_fermi_level_percent": {"Sr 4d": 51, "In 5p": 24, "Si 3p": 18, "In 5s": 3, "the rest": 4}, "states_at_the_fermi_level_per_eV_per_atom_of_its_element": {"Sr 4d": 0.31, "In 5s": 0.032, "In 5p": 0.21, "Si 3p": 0.16}}, "structure": {"cell": {"a": 4.343, "b": 4.875, "c": 19.949}, "sites": [["Sr", "2a", 0, 0, 0], ["Sr", "4j", 0.5, 0, 0.1869], ["In", "4i", 0, 0, 0.4301], ["Si", "4j", 0.5, 0, 0.3535]], "relaxed_in": "r²SCAN", "starting_structure": "a calculated one from the Alexandria database"}, "ground_state": {"method": "r²SCAN", "program": "our DFT code", "energy_above_hull_meV_per_atom": 67, "magnetic_order": "none"}, "notes_on_the_results": {"notes": ["Within 1.5 eV of the Fermi level the density of states, per eV and atom and averaged over about 0.1 eV, is highest (0.92) at −1.10 eV. It stays above half of that from −2.63 to −0.78 eV, which reaches beyond those 1.5 eV. Within 1.5 eV of the Fermi level it is lowest (0.24) at +0.15 eV."]}, "run_times": {"this_property": ["Our DFT code, r²SCAN single point with density of states, 2 runs (7 atoms, 9×9×9 k-mesh, 16×16×16 k-mesh for the density of states): 38 to 41 s each on 16 vCPUs (AMD EPYC).", "Of these, the runs added for the analysis of the shells (methods run: r²SCAN) used 10 vCPU-minutes.", "Of these, the runs added for the analysis of the Fermi level (methods run: r²SCAN) used 11 vCPU-minutes.", "A calculation may also rest on runs that weren't added for it."]}}